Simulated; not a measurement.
{"material": "TiAl(101) on CoO-ended PtCoO₂(01−11) (delafossite structure)", "family": "metal films on ceramics with which they would react", "design": {"metal": "TiAl(101)", "substrate": "PtCoO2(01-11):CoO"}, "interface": "TiAl(101) on CoO-ended PtCoO₂(01−11) (delafossite structure)", "metal_structure": "L1₀", "model": "A clean film on a clean face, at 0 K. It is strained to a common cell with at least six of its atoms to a layer, and never to a smaller one or a multiple of that, even where the two lattices match, so it usually meets the face at many different sites. The work of adhesion is the work to part them, or twice the metal's surface energy if that is less. The contact angle follows from it by the Young–Dupré equation.", "method": "r²SCAN+rVV10 with PAW at 450 eV, in the DFT code. The learned potential PET-MAD searched for the face's reconstruction and the film's placing, and DFT relaxed the lowest that it found, with the ceramic's lower half held and the film's outer layers rigid. There is no dipole correction. Each material's crystal and surface energy, and an insulator's band edges, were calculated once beforehand, and aren't among this design's timed runs.", "check_against_measurements": {"summary": "This method failed its check. On 45 pairs that would react, changes in the work of adhesion were 1.3 J/m² from those of liquid drops, mostly read at second hand, where 0.45 was allowed and predicting none gives 0.94. Under half of the large changes had the right sign. The drops' works were divided by 0.78, for temperature. A real drop lies on the products of its reaction, while this film lies on the unreacted crystal. The angle was not scored, and the height and any barrier are unchecked.", "properties": {}}, "warnings": ["This face's ending names its highest atoms, or an ionic crystal's highest cation, which needn't make up its whole outer plane.", "The film is perfectly ordered, and none of its elements is let gather at a face. Its contact angle is only formal."], "caution": "Some of these results are doubtful; see the notes after them.", "work_of_adhesion_J_per_m2": 3.64, "work_to_part_J_per_m2": 3.64, "work_to_part_before_sides_relax_J_per_m2": 5.0, "work_to_part_by_PET_MAD_J_per_m2": 3.26, "given_back_as_sides_relax_J_per_m2": {"film": 0.46, "ceramic": 0.89}, "contact_angle_degrees": 39, "metal_surface_energy_J_per_m2": 2.05, "ceramic_surface_energy_mean_of_both_faces_J_per_m2": 2.37, "first_layer_above_highest_ceramic_atom_angstrom": 1.14, "first_layer_to_nearest_ceramic_atom": {"Al–Co": {"least_angstrom": 2.24, "mean_angstrom": 2.85, "film_atoms": 7, "film_atoms_near_the_least": 2, "near_means_within_angstrom": 0.35}, "Al–O": {"least_angstrom": 1.79, "mean_angstrom": 2.57, "film_atoms": 7, "film_atoms_near_the_least": 3, "near_means_within_angstrom": 0.35}, "Al–Pt": {"least_angstrom": 2.48, "mean_angstrom": 3.04, "film_atoms": 7, "film_atoms_near_the_least": 3, "near_means_within_angstrom": 0.35}, "Ti–Co": {"least_angstrom": 2.09, "mean_angstrom": 2.77, "film_atoms": 7, "film_atoms_near_the_least": 2, "near_means_within_angstrom": 0.35}, "Ti–O": {"least_angstrom": 1.83, "mean_angstrom": 2.51, "film_atoms": 7, "film_atoms_near_the_least": 3, "near_means_within_angstrom": 0.35}, "Ti–Pt": {"least_angstrom": 2.51, "mean_angstrom": 3.06, "film_atoms": 7, "film_atoms_near_the_least": 3, "near_means_within_angstrom": 0.35}}, "in_the_top_angstrom_of_a_cell_of_the_bare_face": "2 Co, 3 O and 1 Pt", "area_angstrom2": 100.8, "film_principal_strains": [0.0508, -0.0099], "angle_as_laid_between_film_shortest_in_plane_bond_and_face_shortest_repeat_degrees": 61.2, "k_mesh": [5, 2, 1], "crystals": ["PtCoO₂ is indexed in R-3m, with a = 2.811 Å, c = 17.763 Å, as DFT relaxed it. It started from the Materials Project's entry mp-19210, which PET-MAD relaxed first.", "TiAl is indexed in P4/mmm, with a = 2.806 Å, c = 4.057 Å, as DFT relaxed it. It started from the Materials Project's entry mp-1953, which PET-MAD relaxed first."], "structure_relaxed_by_PET_MAD": {"cell_angstrom": [[0.439, 5.606, 0.0], [-17.765, 2.803, 0.0], [0.0, 0.0, 27.848]], "elements": ["Co", "Co", "O", "O", "Pt", "Pt", "O", "O", "Co", "Co", "O", "O", "Pt", "Pt", "O", "O", "Co", "Co", "O", "O", "Pt", "Pt", "O", "O", "Co", "Co", "O", "O", "Pt", "Pt", "O", "O", "Co", "Co", "O", "O", "Pt", "Pt", "O", "O", "Co", "Co", "O", "O", "Pt", "Pt", "O", "O", "Co", "Co", "O", "O", "Pt", "Pt", "O", "O", "Co", "Co", "O", "O", "Pt", "Pt", "O", "O", "Co", "Co", "O", "O", "Pt", "Pt", "O", "O", "Co", "Co", "O", "O", "Pt", "Pt", "O", "O", "Co", "Co", "O", "O", "Pt", "Pt", "O", "O", "Ti", "Ti", "Ti", "Ti", "Ti", "Ti", "Ti", "Al", "Al", "Al", "Al", "Al", "Al", "Al", "Ti", "Ti", "Ti", "Ti", "Ti", "Ti", "Ti", "Al", "Al", "Al", "Al", "Al", "Al", "Al", "Ti", "Ti", "Ti", "Ti", "Ti", "Ti", "Ti", "Al", "Al", "Al", "Al", "Al", "Al", "Al", "Ti", "Ti", "Ti", "Ti", "Ti", "Ti", "Ti", "Al", "Al", "Al", "Al", "Al", "Al", "Al"], "positions_angstrom": [[-9.442, 6.187, 14.263], [-9.849, 3.272, 14.198], [-3.582, 1.766, 13.859], [-3.38, 4.577, 13.948], [-5.562, 1.887, 13.656], [-5.388, 4.701, 13.673], [-7.515, 1.992, 13.502], [-7.331, 4.774, 13.426], [-2.146, 5.885, 13.377], [-2.373, 3.081, 13.387], [-15.09, 6.796, 13.472], [-15.163, 3.964, 13.683], [-17.061, 6.999, 13.035], [-17.267, 4.189, 13.172], [-1.433, 1.598, 12.692], [-1.238, 4.384, 12.687], [-14.329, 2.493, 12.777], [-14.086, 5.307, 12.79], [-9.078, 6.326, 12.434], [-9.31, 3.537, 12.402], [-11.043, 6.482, 12.162], [-11.276, 3.682, 12.116], [-13.016, 6.638, 11.979], [-13.241, 3.827, 11.993], [-8.313, 2.05, 11.807], [-8.104, 4.851, 11.772], [-2.969, 5.899, 11.577], [-3.197, 3.103, 11.56], [-4.943, 6.037, 11.289], [-5.16, 3.239, 11.269], [-6.93, 6.177, 11.089], [-7.15, 3.369, 11.087], [-2.229, 1.614, 10.937], [-2.016, 4.412, 10.936], [-15.127, 2.591, 10.867], [-14.899, 5.385, 10.91], [-17.071, 2.761, 10.564], [-16.848, 5.553, 10.582], [-0.844, 5.727, 10.276], [-1.061, 2.925, 10.274], [-13.738, 6.711, 10.183], [-13.96, 3.907, 10.184], [-9.049, 2.116, 10.043], [-8.832, 4.921, 10.029], [-11.038, 2.275, 9.75], [-10.818, 5.078, 9.75], [-13.007, 2.43, 9.48], [-12.787, 5.232, 9.48], [-7.674, 6.242, 9.348], [-7.894, 3.439, 9.348], [-3.0, 1.645, 9.217], [-2.78, 4.448, 9.217], [-4.97, 1.8, 8.974], [-4.75, 4.602, 8.974], [-6.936, 1.954, 8.698], [-6.716, 4.756, 8.698], [-1.615, 5.766, 8.533], [-1.835, 2.964, 8.533], [-14.471, 6.774, 8.41], [-14.691, 3.971, 8.41], [-16.448, 6.929, 8.209], [-16.667, 4.126, 8.209], [-0.876, 1.478, 7.899], [-0.656, 4.281, 7.899], [-13.736, 2.486, 7.626], [-13.516, 5.288, 7.626], [-8.399, 6.299, 7.599], [-8.619, 3.496, 7.599], [-10.42, 6.457, 7.448], [-10.639, 3.654, 7.448], [-12.31, 6.604, 7.067], [-12.529, 3.801, 7.067], [-7.585, 2.005, 6.96], [-7.365, 4.808, 6.96], [-2.328, 5.822, 6.787], [-2.547, 3.019, 6.787], [-4.332, 5.98, 6.63], [-4.552, 3.178, 6.63], [-6.264, 6.132, 6.308], [-6.484, 3.329, 6.308], [-1.513, 1.528, 6.148], [-1.293, 4.331, 6.148], [-14.582, 2.552, 6.06], [-14.363, 5.354, 6.06], [-16.44, 2.698, 5.924], [-16.221, 5.501, 5.924], [-0.187, 5.654, 5.5], [-0.406, 2.851, 5.5], [-20.382, 10.234, 15.651], [-17.824, 11.569, 15.337], [-23.143, 8.992, 15.816], [-28.256, 13.026, 15.389], [-25.245, 13.187, 15.156], [-30.994, 11.71, 15.121], [-33.424, 10.11, 15.273], [-18.068, 8.784, 15.341], [-33.305, 12.977, 15.418], [-20.274, 13.051, 15.701], [-25.473, 10.415, 15.207], [-22.886, 11.766, 15.749], [-28.704, 10.209, 15.414], [-30.588, 14.44, 15.387], [-18.603, 13.07, 17.744], [-34.202, 11.541, 17.685], [-21.337, 11.828, 17.843], [-26.773, 9.357, 17.551], [-24.157, 10.599, 17.784], [-28.958, 14.004, 17.81], [-31.593, 12.855, 17.641], [-18.788, 10.284, 17.778], [-33.995, 14.351, 17.706], [-21.486, 9.032, 17.859], [-26.574, 12.213, 17.655], [-23.906, 13.367, 17.814], [-29.229, 11.215, 17.743], [-31.79, 10.039, 17.68], [-19.92, 8.924, 20.04], [-35.021, 12.928, 20.04], [-22.144, 13.328, 20.04], [-27.471, 10.926, 20.04], [-24.807, 12.127, 20.04], [-30.134, 9.725, 20.04], [-32.358, 14.129, 20.04], [-19.7, 11.727, 20.04], [-34.801, 15.731, 20.04], [-22.364, 10.526, 20.04], [-27.251, 13.729, 20.04], [-25.027, 9.324, 20.04], [-29.914, 12.528, 20.04], [-32.578, 11.326, 20.04], [-20.64, 10.349, 22.348], [-17.976, 11.551, 22.348], [-23.303, 9.148, 22.348], [-28.19, 12.351, 22.348], [-25.527, 13.553, 22.348], [-30.854, 11.15, 22.348], [-33.078, 15.555, 22.348], [-18.196, 8.748, 22.348], [-33.297, 12.752, 22.348], [-20.42, 13.152, 22.348], [-25.747, 10.75, 22.348], [-23.083, 11.951, 22.348], [-28.41, 9.549, 22.348], [-30.634, 13.953, 22.348]]}, "structure_relaxed_by_DFT": {"cell_angstrom": [[0.439, 5.606, 0.0], [-17.765, 2.803, 0.0], [0.0, 0.0, 27.848]], "elements": ["Co", "Co", "O", "O", "Pt", "Pt", "O", "O", "Co", "Co", "O", "O", "Pt", "Pt", "O", "O", "Co", "Co", "O", "O", "Pt", "Pt", "O", "O", "Co", "Co", "O", "O", "Pt", "Pt", "O", "O", "Co", "Co", "O", "O", "Pt", "Pt", "O", "O", "Co", "Co", "O", "O", "Pt", "Pt", "O", "O", "Co", "Co", "O", "O", "Pt", "Pt", "O", "O", "Co", "Co", "O", "O", "Pt", "Pt", "O", "O", "Co", "Co", "O", "O", "Pt", "Pt", "O", "O", "Co", "Co", "O", "O", "Pt", "Pt", "O", "O", "Co", "Co", "O", "O", "Pt", "Pt", "O", "O", "Ti", "Ti", "Ti", "Ti", "Ti", "Ti", "Ti", "Al", "Al", "Al", "Al", "Al", "Al", "Al", "Ti", "Ti", "Ti", "Ti", "Ti", "Ti", "Ti", "Al", "Al", "Al", "Al", "Al", "Al", "Al", "Ti", "Ti", "Ti", "Ti", "Ti", "Ti", "Ti", "Al", "Al", "Al", "Al", "Al", "Al", "Al", "Ti", "Ti", "Ti", "Ti", "Ti", "Ti", "Ti", "Al", "Al", "Al", "Al", "Al", "Al", "Al"], "positions_angstrom": [[-9.448, 6.166, 14.252], [-9.806, 3.334, 14.187], [-3.58, 1.768, 13.849], [-3.378, 4.6, 13.913], [-5.56, 1.88, 13.602], [-5.386, 4.706, 13.63], [-7.527, 1.981, 13.497], [-7.328, 4.769, 13.404], [-2.141, 5.905, 13.367], [-2.376, 3.09, 13.397], [-15.098, 6.781, 13.468], [-15.199, 3.955, 13.672], [-17.063, 6.981, 13.011], [-17.269, 4.183, 13.12], [-1.444, 1.611, 12.668], [-1.249, 4.389, 12.677], [-14.314, 2.479, 12.78], [-14.082, 5.292, 12.805], [-9.076, 6.327, 12.413], [-9.305, 3.536, 12.383], [-11.043, 6.48, 12.152], [-11.275, 3.683, 12.108], [-13.018, 6.625, 11.979], [-13.244, 3.822, 11.986], [-8.325, 2.05, 11.802], [-8.109, 4.853, 11.76], [-2.967, 5.905, 11.564], [-3.194, 3.105, 11.548], [-4.94, 6.038, 11.283], [-5.159, 3.244, 11.264], [-6.931, 6.176, 11.088], [-7.153, 3.371, 11.085], [-2.229, 1.619, 10.93], [-2.014, 4.416, 10.934], [-15.125, 2.591, 10.871], [-14.898, 5.385, 10.906], [-17.069, 2.762, 10.569], [-16.843, 5.556, 10.584], [-0.842, 5.731, 10.276], [-1.058, 2.928, 10.272], [-13.739, 6.709, 10.188], [-13.96, 3.907, 10.187], [-9.059, 2.118, 10.037], [-8.843, 4.922, 10.021], [-11.038, 2.275, 9.75], [-10.818, 5.078, 9.75], [-13.007, 2.43, 9.48], [-12.787, 5.232, 9.48], [-7.674, 6.242, 9.348], [-7.894, 3.439, 9.348], [-3.0, 1.645, 9.217], [-2.78, 4.448, 9.217], [-4.97, 1.8, 8.974], [-4.75, 4.602, 8.974], [-6.936, 1.954, 8.698], [-6.716, 4.756, 8.698], [-1.615, 5.766, 8.533], [-1.835, 2.964, 8.533], [-14.471, 6.774, 8.41], [-14.691, 3.971, 8.41], [-16.448, 6.929, 8.209], [-16.667, 4.126, 8.209], [-0.876, 1.478, 7.899], [-0.656, 4.281, 7.899], [-13.736, 2.486, 7.626], [-13.516, 5.288, 7.626], [-8.399, 6.299, 7.599], [-8.619, 3.496, 7.599], [-10.42, 6.457, 7.448], [-10.639, 3.654, 7.448], [-12.31, 6.604, 7.067], [-12.529, 3.801, 7.067], [-7.585, 2.005, 6.96], [-7.365, 4.808, 6.96], [-2.328, 5.822, 6.787], [-2.547, 3.019, 6.787], [-4.332, 5.98, 6.63], [-4.552, 3.178, 6.63], [-6.264, 6.132, 6.308], [-6.484, 3.329, 6.308], [-1.513, 1.528, 6.148], [-1.293, 4.331, 6.148], [-14.582, 2.552, 6.06], [-14.363, 5.354, 6.06], [-16.44, 2.698, 5.924], [-16.221, 5.501, 5.924], [-0.187, 5.654, 5.5], [-0.406, 2.851, 5.5], [-20.362, 10.228, 15.64], [-17.829, 11.552, 15.301], [-23.142, 9.001, 15.743], [-28.292, 13.048, 15.327], [-25.264, 13.182, 15.132], [-31.028, 11.681, 15.109], [-33.438, 10.067, 15.271], [-18.076, 8.759, 15.282], [-33.333, 12.934, 15.385], [-20.242, 13.025, 15.638], [-25.493, 10.424, 15.2], [-22.881, 11.761, 15.705], [-28.7, 10.236, 15.35], [-30.614, 14.428, 15.34], [-18.594, 13.054, 17.694], [-34.195, 11.538, 17.641], [-21.315, 11.8, 17.792], [-26.786, 9.329, 17.49], [-24.176, 10.583, 17.721], [-28.963, 14.0, 17.754], [-31.594, 12.851, 17.581], [-18.772, 10.264, 17.733], [-34.008, 14.327, 17.664], [-21.489, 8.992, 17.795], [-26.584, 12.168, 17.578], [-23.901, 13.347, 17.752], [-29.224, 11.207, 17.695], [-31.797, 10.029, 17.631], [-19.922, 8.899, 19.975], [-35.023, 12.903, 19.975], [-22.145, 13.303, 19.975], [-27.472, 10.901, 19.975], [-24.809, 12.102, 19.975], [-30.136, 9.7, 19.975], [-32.359, 14.104, 19.975], [-19.702, 11.701, 19.975], [-34.803, 15.705, 19.975], [-22.365, 10.5, 19.975], [-27.252, 13.703, 19.975], [-25.028, 9.299, 19.975], [-29.916, 12.502, 19.975], [-32.579, 11.301, 19.975], [-20.641, 10.324, 22.282], [-17.978, 11.525, 22.282], [-23.305, 9.123, 22.282], [-28.192, 12.326, 22.282], [-25.528, 13.527, 22.282], [-30.855, 11.125, 22.282], [-33.079, 15.529, 22.282], [-18.198, 8.722, 22.282], [-33.299, 12.726, 22.282], [-20.421, 13.127, 22.282], [-25.748, 10.724, 22.282], [-23.085, 11.926, 22.282], [-28.412, 9.523, 22.282], [-30.635, 13.928, 22.282]]}, "notes_on_the_results": {"known_limit": "There is no Hubbard U, and no spin unless the metal is a magnet, so the oxide's metal ions at the cut face may be poorly described. ", "warnings": ["By PET-MAD's energies of known phases, these two would react, by 1.17 eV an atom. This is their contact before any new phase has grown."]}, "run_times": ["search of a film's placings with PET-MAD (144 atoms): 96 s on 16 vCPUs (Intel Xeon).", "r²SCAN+rVV10 relaxation of a slab, 5 runs (56 to 144 atoms): 103 to 1,827 s each on 16 vCPUs (AMD EPYC, Intel Xeon)."]}